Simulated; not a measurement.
{"formula": "La6PdTe5", "space_group": "C2/m", "property": "Bader charges", "method": {"name": "r²SCAN+rVV10, with Bader's analysis of the density", "program": "our DFT code", "known_error": "In our tests on over 100 crystals, our DFT code's and VASP's mean charges of an element differed by 0.01 e in the median, and by about 0.3 e at most, in perchlorates, where our DFT code's match a calculation with all the electrons."}, "notes": ["A Bader charge is not an oxidation state: in a salt it's usually smaller, and in an alloy it also counts how the atoms share the space.", "Our own script averages the atoms' charges, and gives any maximum of the density on a bond between two like atoms of a non-metal or metalloid to those atoms.", "Electrons between the atoms, as in an electride, count as an atom's unless the density has a maximum there.", "The values leave out spin–orbit coupling."], "structure": {"cell": {"a": 7.881, "b": 13.563, "c": 7.853, "beta": 109.78}, "sites": [["La", "4i", 0.236, 0, 0.7516], ["La", "8j", 0.2339, 0.1572, 0.2346], ["Pd", "2a", 0, 0, 0], ["Te", "2d", 0, 0.5, 0.5], ["Te", "4g", 0, 0.3356, 0], ["Te", "4h", 0, 0.1775, 0.5]], "relaxed_in": "r²SCAN+rVV10", "starting_structure": "a calculated one from the Alexandria database"}, "values": {"mean_charges_e": {"La": 1.51, "Pd": -1.98, "Te": -1.42}, "mean_basin_volumes_Å3": {"La": 24.5, "Pd": 37.3, "Te": 42.1}}, "ground_state": {"method": "r²SCAN+rVV10", "program": "our DFT code", "energy_above_hull_meV_per_atom": 20, "magnetic_order": "none"}, "run_times": {"this_property": ["Our DFT code, r²SCAN+rVV10 single point with Bader charges (12 atoms, 252 k-points): 43 s on 16 vCPUs (AMD EPYC)."]}}